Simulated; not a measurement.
{"step": "Si2Cl6* → SiCl2SiCl3* + Cl*", "covered_by": "(Cp)*, 3 in the cell, or 1.9 a nm²", "abbreviations": {"Cp": "cyclopentadienyl, C5H5"}, "face": "CoSi(100)", "about": "Part of a network of reactions for the thermal atomic layer deposition of CoSi on itself. The slab was cut from the crystal at rev-vdW-DF2's lattice (a = 4.419 Å), and is 7.5 Å thick, with its lowest 50% of atoms held and Co and Si outermost. In rev-vdW-DF2 it had the lowest surface energy, by only 1 to 3%, of 29 endings of 6 low-index faces that aren't polar, each in its smallest cell, at chemical potentials midway between those of the film's equilibria with its two neighbouring solids. In rev-vdW-DF2's tests of this slab with Cl, CO and an adatom, a finer k-mesh than the energies' moved an energy of adsorption by up to 0.008 eV (0.5%), a wider cell (where the site was the same) by 0.005 eV (0.3%), and more held layers by 0.01 eV (0.7%), where the percentages are of those energies' mean size. The clean slab has no moment in rev-vdW-DF2, but r²SCAN+rVV10 has a magnetic state that is 20 meV an atom lower, which isn't used.", "method": "Plane-wave PAW DFT in our DFT code. rev-vdW-DF2 made the structures and vibrations, from starts that learned potentials proposed, and r²SCAN+rVV10, optB88-vdW and RPBE are single points on those structures. optB88-vdW is close kin to rev-vdW-DF2, so their agreement shows little. RPBE has no dispersion, so it binds large fragments too weakly, to the slab and to each other. A star marks what is adsorbed. Energies are electronic, with no zero-point energy unless they say so. PET-MAD ran with D3 dispersion. The slab is Co64Si64, with its lowest 64 atoms held, in a cell of 1.56 nm² by 25 Å, with a dipole correction. Its k-mesh is 2×2 shifted for structures and 2×2 shifted for energies, which are extrapolated from a Gaussian smearing of 0.2 eV. Each energy had a search for lower electronic states. rev-vdW-DF2's also tested for a magnet, and the other methods have spin only where it found one. In a bond or a structure the slab's atoms are marked (s) and the layer's (l), and z is from the slab's highest atom under the layer alone. Atoms count as bonded within 1.22 times the sum of their covalent radii plus 0.1 Å, and hollows of different stacking aren't told apart. Wavenumbers are with the slab held still, so by the reduced mass the stretch of a bond to one of its atoms is too low, by up to about half where that atom is much the lighter. The layer is held still too, so the stretch of a heavy atom's bond to one of its light atoms can be several times too low. The layer's copies are spectators, and whatever the equation names is added to them. Every structure has that same count, which stay whole on the slab but are arranged anew, and its energy is taken against the layer alone, as its own search arranged it, which needn't be the lowest way. What is added can squeeze the spectators into the rest of a small cell, which can cost more than on a wide face at this coverage. Only a metal atom that is added, bare or in a complex, may bond to spectators, and not if one of its ligands is their like. Any other bond to one counts as another species, and so as another step. Whether such a layer would form, or last at a process's temperature, isn't tested here. Each reactant and product is at its lowest found, in a cell of its own with the whole layer. But Si2Cl6* was sought by landing the free molecule, so a lower form may lie behind a barrier. A path may pass through such a form, and the values still count from the given one.", "the_layer_alone_in_rev-vdW-DF2": {"copies_by_their_bonds": {"C to 1 Co (×2); C to 1 Si": 3}}, "search": "The learned potential PET-MAD began 18 scans and 40 guesses with the bonds half made, tried tops in 64 further arrangements of the spectators, and refined the lowest. Another search began from a low pose of Si2Cl6* that DFT had relaxed. DFT tried only the lowest few paths, and a lower one may exist. Moves between sites, of the spectators too, are taken to be faster than the step.", "known_errors": ["Against 15 barriers of small molecules on Ru, Rh, Ir and NiAl, derived from measurements (three are those of functionals that match molecular beams, one of them RPBE), the mean absolute error was 0.41 eV (46% of the mean size) in rev-vdW-DF2, 0.50 (55%) in r²SCAN+rVV10, 0.35 (39%) in optB88-vdW and 0.16 (18%) in RPBE. On average rev-vdW-DF2 put the 7 from the gas 0.56 eV (77%) too low, the 5 splittings on the surface 0.29 eV (31%) too low and the 3 recombinations 0.28 eV (22%) too high. In rev-vdW-DF2, 29 differences between them of over 0.2 eV (0.87 on average) were 58% off, and 86% had the right sign. So rev-vdW-DF2 missed our pass mark (0.2 eV and 25%, with differences under 50% off and 85% right in sign). RPBE met it. Trends between faces are barely tested. No measured case had a halogen, a precursor or a large ligand, or was on Mo or a silicide.", "That check is of clean faces. Among spectators only two values were checked, water's binding among O on Ru and CO's barrier to burning among O on Rh (with 0.44 of a layer, against the measured 0.5), and the mean absolute error was 0.18 eV (20% of the mean size) in rev-vdW-DF2, 0.33 (37%) in r²SCAN+rVV10, 0.18 (21%) in optB88-vdW and 0.27 (30%) in RPBE. These are too few for a pass.", "A lower arrangement may exist. A fragment that is no step's reactant has seldom had such a start.", "Of 161 random states and tops on covered faces, a search twice as long from another seed found one lower by over 0.1 eV for 29 (18%), by 1.12 eV at most, and only a higher one for 25. It found one for 1 of the 2 that had none.", "In 14 random cases with no spin in the narrower cells, VASP's r²SCAN+rVV10 gave the saddles' heights over their two ends within 0.008 eV of this program's on average (1.0% of their mean size), and 0.04 eV at worst."], "outcome": "The top is a saddle that was converged on DFT's forces, with a negative curvature along its mode. DFT relaxations from its two sides gave the structures before and after it. Those could stop at 0.05 eV/Å, so either may be a shelf and no true minimum.", "top_above_the_reactants_eV": {"covered": {"rev-vdW-DF2": 0.12, "r²SCAN+rVV10": 0.16, "optB88-vdW": 0.07, "RPBE": 0.05, "range": "0.11 eV, of values near zero (0.09 eV without RPBE)"}}, "top_above_the_free_molecule_eV": {"covered": {"rev-vdW-DF2": -1.8, "r²SCAN+rVV10": -1.82, "optB88-vdW": -1.99, "RPBE": 0.19, "range": "2.18 eV, 150% of their mean size (0.19 eV without RPBE)", "signs": "differ, but only by RPBE's"}, "clean": {"rev-vdW-DF2": -1.58, "r²SCAN+rVV10": -1.65, "optB88-vdW": -1.67, "RPBE": 0.23}}, "rise_of_the_top_from_the_clean_face_eV": {"rev-vdW-DF2": -0.22, "r²SCAN+rVV10": -0.17, "optB88-vdW": -0.32, "RPBE": -0.05, "range": "0.27 eV, 142% of their mean size (0.15 eV without RPBE)", "signs": "agree"}, "entrance": "PET-MAD pressed the molecule through the layer onto the slab and lifted it off in several ways, and DFT relaxed only the highest point of the lowest one or two, with the height of its centre held and springs that keep its bonds from stretching far, which can raise it. A point whose layer then moved by over 0.8 Å is passed over, so the easiest way in may be lower. It lay 3.8 Å from the slab, and at -0.41 eV against the free molecule in rev-vdW-DF2. So no clear barrier over the gas was seen, but the potential may hide one further in. The layer moved by up to 0.3 Å in that relaxation, so a point further in may lie higher.", "rates": {"about": "By transition-state theory, at kT/h over the highest in free energy of the top and the two sides, with no tunnelling, diffusion or count of equivalent paths. Where two fragments meet, a constant is per site, and is to be multiplied by both coverages. The adsorbate's atoms vibrate harmonically on a rigid slab, with imaginary modes and those under 50 cm⁻¹ raised to that, which understates the entropy of what is loosely bound. They leave out the layer's own vibrations and the entropy of its arrangements. The products apart have no energy here, so no rise to them is counted.", "°C": [200, 300, 400], "forward": {"rev-vdW-DF2_zero_point_change_to_the_top_eV": -0.01, "rev-vdW-DF2_prefactor_over_the_top_at_300_°C_per_s": "5.3e+12", "log10_rate_constant_per_s": {"rev-vdW-DF2": [11.6, 11.8, 11.9], "r²SCAN+rVV10": [11.1, 11.4, 11.6], "optB88-vdW": [12.1, 12.2, 12.3], "RPBE": [12.3, 12.4, 12.4], "range": [1.2, 1.0, 0.8], "range_without_RPBE": [1.0, 0.8, 0.7]}}, "from_the_gas": {"about": "Of an ideal gas that is trapped at every collision, and then either leaves or takes this step, on 15 sites a nm². It assumes a free way to where the path begins, which may be a ready hole in the layer, so the real chance may be orders of magnitude lower.", "collisions_per_site_and_s_at_10_Pa": [4900.0, 4500.0, 4100.0], "log10_chance_per_collision_if_the_way_in_is_free": {"rev-vdW-DF2": [0.0, 0.0, 0.0], "r²SCAN+rVV10": [0.0, 0.0, 0.0], "optB88-vdW": [0.0, 0.0, 0.0], "RPBE": [-7.5, -7.0, -6.6], "range": [7.5, 7.0, 6.6], "range_without_RPBE": [0.0, 0.0, 0.0]}}}, "in_rev-vdW-DF2": {"apart": {"Si2Cl6*": "Si to 1 Co; Cl to 1 Co (×2)", "Cl*": "Cl to 1 Co"}, "along_the_path": {"before": {"eV_against_the_top_on_the_structures_mesh": -0.11, "parting_Si2–Cl3_Å": 2.38, "bonded": "Si to 1 Co; Cl to 1 Co (×2)"}, "top": {"eV_against_the_top_on_the_structures_mesh": 0.0, "parting_Si2–Cl3_Å": 2.87, "bonded": "Si to 1 Co; Cl to 1 Co"}, "after": {"eV_against_the_top_on_the_structures_mesh": -0.41, "parting_Si2–Cl3_Å": 4.44, "bonded": "Si to 1 Co; Cl to 1 Co"}}, "at_the_top": {"bonds_to_the_slab_Å": {"Si2–Co(s)": [2.25], "Cl3–Co(s)": [2.25]}, "own_bonds_Å": {"Cl1–Si2": 2.12, "Si2–Cl4": 2.22, "Si2–Si5": 2.38, "Si5–Cl6": 2.06, "Si5–Cl7": 2.06, "Si5–Cl8": 2.09}, "bader_charge_e": -0.79, "bader_charges_e": {"Cl1": -0.72, "Si2": 1.36, "Cl3": -0.57, "Cl4": -0.67, "Si5": 1.98, "Cl6": -0.72, "Cl7": -0.72, "Cl8": -0.74}, "work_function_eV": {"the_layer_alone": 4.33, "with_it": 5.04}, "wavenumbers_cm-1": "82i 18 31 36 63 76 86 96 102 105 119 130 156 173 183 197 244 253 325 368 454 502 548 555", "to_the_nearest_spectators_Å": ["Cl3–H(l) 2.58", "Cl4–H(l) 2.62", "Cl8–H(l) 2.76"], "structure_Å": "Cl1 0.00 0.00 3.13; Si2 1.57 -1.09 2.20; Cl3 -0.42 -3.15 2.01; Cl4 3.18 0.43 2.44; Si5 2.43 -2.40 4.00; Cl6 1.23 -3.84 4.86; Cl7 3.09 -1.22 5.55; Cl8 4.09 -3.41 3.23; Co(s) 2.26 -0.77 0.08; Co(s) -0.74 -3.81 -0.12; H(l) -0.10 -5.64 2.58; H(l) 5.69 -0.30 2.43; H(l) 6.74 -4.00 2.69"}}, "notes": ["Some of the clean face's values are from a cell of another width.", "In RPBE the reactant lies above the free molecule at this structure, so barriers and rates from that state mean little there."], "run_times": ["a search for a fragment's layers with the learned potential PET-MAD (228 atoms): 5,561 s on 16 vCPUs (AMD EPYC).", "anneals by molecular dynamics, and relaxations with a learned potential, and not DFT (158 atoms): 165 s on one shared H100.", "relaxations with a learned potential, and not DFT (158 atoms): 2 s on one shared H100.", "rev-vdW-DF2 relaxation of a slab in our DFT code, 4 runs (158 atoms): 248 to 273 s each on 16 vCPUs (AMD EPYC).", "rev-vdW-DF2 single point on a slab in our DFT code, with a search for lower electronic states, 3 runs (158 to 166 atoms): 77 to 4,030 s each on 16 vCPUs (AMD EPYC, Intel Xeon).", "a search for a fragment's poses with the learned potential PET-MAD (136 atoms): 1,127 s on 16 vCPUs (AMD EPYC).", "a search for a step's saddles with the learned potential PET-MAD, 3 runs (136 to 166 atoms): 977 to 3,177 s each on 16 vCPUs (AMD EPYC, Intel Xeon).", "a search for a fragment's poses among spectators with the learned potential PET-MAD (166 atoms): 2,504 s on 16 vCPUs (Intel Xeon).", "rev-vdW-DF2 search for a saddle and its ends in our DFT code, with the learned potential PET-MAD choosing the steps, 2 runs (166 atoms): 3,362 to 3,541 s each on 16 vCPUs (Intel Xeon).", "r²SCAN+rVV10 single point on a slab in our DFT code, with a search for lower electronic states, 2 runs (158 to 166 atoms): 296 to 365 s each on 16 vCPUs (AMD EPYC).", "optB88-vdW single point on a slab in our DFT code, with a search for lower electronic states, 2 runs (158 to 166 atoms): 54 to 69 s each on 16 vCPUs (AMD EPYC).", "RPBE single point on a slab in our DFT code, with a search for lower electronic states, 2 runs (158 to 166 atoms): 49 to 66 s each on 16 vCPUs (AMD EPYC, Intel Xeon).", "rev-vdW-DF2 force constants of an adsorbate by finite differences in our DFT code, 2 runs (166 atoms): 649 to 742 s each on 16 vCPUs (AMD EPYC)."]}